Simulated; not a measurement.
{"step": "Al(CH3CH(CH2)CH3)3Cl* → Al(CH3CH(CH2)CH3)3* + Cl*", "abbreviations": {"CH3CH(CH2)CH3": "isobutyl, C4H9"}, "face": "θ-CuAl₂(101)", "about": "Part of a network of reactions for the thermal atomic layer deposition of CuAl2 on itself. The slab was cut from the crystal at rev-vdW-DF2's lattice (a = 6.044, c = 4.870 Å), and is 6.3 Å thick, with its lowest 42% of atoms held and Al and Cu outermost. In rev-vdW-DF2 its surface energy is 20% above that of the lowest face that was tried, (001), at chemical potentials midway between those of the film's equilibria with its two neighbouring solids. In rev-vdW-DF2's tests of this slab with Cl, CO and an adatom, a finer k-mesh than the energies' moved an energy of adsorption by up to 0.03 eV (2.5%), a wider cell (where the site was the same) by 0.01 eV (1.1%), and more held layers by 0.11 eV (10.4%), where the percentages are of those energies' mean size. By rev-vdW-DF2's static energies this ending would take up more Al even at the film's Al-poor limit, so a lone fragment here binds to a face that would probably be partly covered. The film is taken to be this form of the crystal, though it may grow in another, or be amorphous.", "method": "Plane-wave PAW DFT in our DFT code. rev-vdW-DF2 made the structures and vibrations, from starts that learned potentials proposed, and r²SCAN+rVV10, optB88-vdW and RPBE are single points on those structures. optB88-vdW is close kin to rev-vdW-DF2, so their agreement shows little, and RPBE has no dispersion, so it binds large fragments too weakly. A star marks what is adsorbed. Each fragment is alone in its cell on a clean face, where a film that grows is crowded and rough. Energies are electronic, with no zero-point energy unless they say so. The slab is Al64Cu32, with its lowest 40 atoms held, in a cell of 1.88 nm² by 25 Å, with a dipole correction. Its k-mesh is 2×2 shifted for structures and 2×2 shifted for energies, which are extrapolated from a Gaussian smearing of 0.2 eV. Each energy had a search for lower electronic states. rev-vdW-DF2's also tested for a magnet, and the other methods have spin only where it found one. Wavenumbers are with the slab held still, so by the reduced mass the stretch of a bond to one of its atoms is too low, by up to about half where that atom is much the lighter. Reactants and products are each at their lowest found, and apart, from runs that aren't among those timed here. For a metal complex that any cycle doses, a whole silane, H2, O2, O3 and N2O, that is only among the forms in which it lands from the gas. Atoms count as bonded within 1.22 times the sum of their covalent radii plus 0.1 Å, and hollows of different stacking aren't told apart.", "search": "The learned potential PET-MAD began 18 scans and 40 guesses with the bonds half made, and refined the lowest, which it also tried at 24 other places. Another learned potential climbed from 32 copies of the lowest tops. DFT tried 4 of the lowest paths, and a lower one may exist. Moves between sites and conformers are taken to be faster than the step. One calculator jumped between all these structures, which is the likely cause of any warning on its trajectory's energy.", "known_errors": ["Against 15 barriers of small molecules on Ru, Rh, Ir and NiAl, derived from measurements (three are those of functionals that match molecular beams, one of them RPBE), the mean absolute error was 0.41 eV (46% of the mean size) in rev-vdW-DF2, 0.50 (55%) in r²SCAN+rVV10, 0.35 (39%) in optB88-vdW and 0.16 (18%) in RPBE. On average rev-vdW-DF2 put the 7 from the gas 0.56 eV (77%) too low, the 5 splittings on the surface 0.29 eV (31%) too low and the 3 recombinations 0.28 eV (22%) too high. In rev-vdW-DF2, 29 differences between them of over 0.2 eV (0.87 on average) were 58% off, and 86% had the right sign. So rev-vdW-DF2 missed our pass mark (0.2 eV and 25%, with differences under 50% off and 85% right in sign). RPBE met it. Trends between faces are barely tested. No measured case had a halogen, a precursor or a large ligand, or was on Mo or a silicide.", "In all 26 whole reactions that were checked against tabulated enthalpies (of metal halides, carbonyls and RuO₄), all four methods put the way from the gaseous precursor to the film too far uphill, by a mean 1.6 to 1.9 eV a molecule (47% to 57% of the mean size). Their spread doesn't show this error, and how it's shared among the steps is unknown.", "A random 162 steps were searched again on PET-MAD alone, about three times as hard and from another seed. In rev-vdW-DF2 its top was over 0.1 eV lower (about 14% of a typical barrier) in 24, and that much higher in 11. Only 10 of the lower ones were converged saddles that lead to the products, and those were at most 0.5 eV lower.", "As a test of the program alone, VASP made r²SCAN+rVV10 single points on the same structures for 1099 steps of smaller fragments without spin. Its barriers differed from our DFT code's by a mean 0.004 eV (0.6% of their mean size), and by at most 0.03."], "outcome": "The top is a saddle that was converged on DFT's forces, with a negative curvature along its mode. DFT relaxations from its two sides gave the structures before and after it. Those could stop at 0.05 eV/Å, so either may be a shelf and no true minimum.", "reaction_energy_eV": {"rev-vdW-DF2": -0.21, "r²SCAN+rVV10": -0.24, "optB88-vdW": -0.15, "RPBE": 0.01, "range": "0.25 eV, 164% of their mean size (0.09 eV without RPBE)", "signs": "too near zero to tell"}, "in_rev-vdW-DF2": {"apart": {"Al(CH3CH(CH2)CH3)3Cl*": "Cl to 1 Al", "Al(CH3CH(CH2)CH3)3*": "Al to 1 Al and 1 Cu", "Cl*": "Cl to 1 Al and 1 Cu"}, "along_the_path": {"before": {"eV_against_the_top_on_the_structures_mesh": -0.31, "parting_Al1–Cl41_Å": 2.4, "bonded": "C to 1 Al; Cl to 1 Al"}, "top": {"eV_against_the_top_on_the_structures_mesh": 0.0, "parting_Al1–Cl41_Å": 4.05, "bonded": "Cl to 1 Al"}, "after": {"eV_against_the_top_on_the_structures_mesh": -0.37, "parting_Al1–Cl41_Å": 4.88, "bonded": "Cl to 1 Al and 1 Cu"}}, "at_the_top": {"bonds_to_the_slab_Å": {"Cl41–Al(s)": [2.35]}, "own_bonds_Å": {"Al1–C2": 2.0, "C2–C5": 1.54, "C5–C7": 1.53, "C5–C11": 1.53, "Al1–C15": 1.98, "C15–C18": 1.54, "C18–C20": 1.53, "C18–C24": 1.53, "Al1–C28": 1.99, "C28–C31": 1.55, "C31–C33": 1.53, "C31–C37": 1.53}, "bader_charge_e": -0.89, "bader_charges_e": {"Al1": 2.21, "C2": -0.69, "C5": 0.08, "C7": 0.02, "C11": 0.02, "C15": -0.69, "C18": 0.08, "C20": 0.02, "C24": 0.02, "C28": -0.68, "C31": 0.09, "C33": 0.02, "C37": 0.01, "Cl41": -0.79}, "work_function_eV": {"clean": 4.58, "with_it": 4.36}, "largest_move_of_a_slab_atom_Å": 0.27, "wavenumbers_cm-1": "45i 23 24 34 36 42 47 48 62 68 75 85 87 91 107 112 125 165 202 210 218 239 251 255 266 272 278 321 343 358 364 367 374 403 451 479 514 571 617 630 682 727 785 790 806 896 896 898 931 934 938 940 943 950 960 993 996 1005 1011 1055 1133 1142 1155 1159 1162 1165 1180 1182 1185 1292 1294 1302 1307 1312 1317 1342 1347 1348 1359 1361 1366 1378 1382 1394 1424 1428 1430 1434 1435 1437 1443 1444 1445 1450 1452 1455 2760 2785 2843 2876 2883 2895 2902 2906 2909 2911 2913 2916 2921 2923 2938 2966 2969 2976 2977 2980 2988 2990 2991 2992 2995 2996 2996", "structure_Å": "Al1 0.00 0.00 4.37; C2 1.25 -0.34 2.85; H3 1.37 0.65 2.36; H4 0.59 -0.95 2.19; C5 2.62 -1.03 2.96; H6 3.06 -1.12 1.94; C7 3.60 -0.19 3.78; H8 3.25 -0.06 4.82; H9 4.59 -0.66 3.82; H10 3.73 0.82 3.34; C11 2.51 -2.45 3.52; H12 1.80 -3.06 2.92; H13 2.15 -2.45 4.56; H14 3.49 -2.96 3.50; C15 -0.61 1.86 4.65; H16 -1.71 1.80 4.59; H17 -0.41 2.16 5.70; C18 -0.08 2.95 3.70; H19 -0.12 2.56 2.66; C20 -0.95 4.20 3.74; H21 -0.58 4.98 3.04; H22 -2.00 3.98 3.46; H23 -0.96 4.64 4.75; C24 1.37 3.30 4.00; H25 2.03 2.41 3.97; H26 1.77 4.03 3.28; H27 1.46 3.74 5.01; C28 -0.77 -1.50 5.42; H29 0.05 -2.18 5.71; H30 -1.14 -1.07 6.37; C31 -1.90 -2.32 4.77; H32 -2.23 -3.09 5.49; C33 -3.11 -1.44 4.45; H34 -3.95 -2.03 4.05; H35 -3.48 -0.91 5.35; H36 -2.86 -0.67 3.70; C37 -1.43 -3.05 3.50; H38 -0.54 -3.67 3.69; H39 -2.23 -3.70 3.11; H40 -1.18 -2.33 2.70; Cl41 -2.67 1.34 1.63; Al(s) -1.67 0.93 -0.46"}}, "notes": ["Al(CH3CH(CH2)CH3)3* is taken as it lands from the gas, with no full bond from its Al to the slab. A form with one may be much lower, and may be the one in which it lands on another face.", "Whatever has over nine atoms other than H is in a wider cell than the rest. Each energy is taken against its own cell's clean slab."], "run_times": ["a search for a fragment's poses with the learned potential PET-MAD (137 atoms): 1,355 s on 16 vCPUs (Intel Xeon).", "a search for a step's saddles with the learned potential PET-MAD (137 atoms): 2,251 s on 16 vCPUs (AMD EPYC).", "rev-vdW-DF2 search for a saddle and its ends in our DFT code, with the learned potential PET-MAD choosing the steps, 2 runs (137 atoms): 981 to 2,536 s each on 16 vCPUs (Intel Xeon).", "rev-vdW-DF2 relaxation of a slab in our DFT code (96 atoms): 142 s on 16 vCPUs (Intel Xeon).", "rev-vdW-DF2 single point on a slab in our DFT code, with a search for lower electronic states, 3 runs (96 to 137 atoms): 40 to 207 s each on 16 vCPUs (Intel Xeon).", "r²SCAN+rVV10 single point on a slab in our DFT code, with a search for lower electronic states, 2 runs (96 to 137 atoms): 136 to 420 s each on 16 vCPUs (Intel Xeon).", "optB88-vdW single point on a slab in our DFT code, with a search for lower electronic states, 2 runs (96 to 137 atoms): 31 to 60 s each on 16 vCPUs (AMD EPYC).", "RPBE single point on a slab in our DFT code, with a search for lower electronic states, 2 runs (96 to 137 atoms): 27 to 53 s each on 16 vCPUs (AMD EPYC).", "searches for saddles and their ends with a learned potential, and not DFT (137 atoms): 19 s on one shared H100.", "rev-vdW-DF2 force constants of an adsorbate by finite differences in our DFT code, 7 runs (137 atoms): 1,044 to 3,571 s each on 16 vCPUs (Intel Xeon)."]}